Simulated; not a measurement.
{"title": "Dissociative adsorption, on bare Cu(111): RuCp₂ dissociates at its bond to Cp", "sort": "dissociative adsorption", "process": "Steps of this sort occur in chemical vapour and atomic layer deposition. These molecules and this surface are one of many combinations that were calculated for comparison, and need not be a working process.", "equation": "RuCp₂ → Ru(C₅H₅)* + C₅H₅*", "notation": "A star marks what is bound to the surface. Cp is cyclopentadienyl.", "surface": "bare Cu(111)", "molecules": ["RuCp₂, bis(cyclopentadienyl)ruthenium"], "series": [{"series": "on several surfaces: RuCp₂ dissociates at its bond to Cp", "what_changes": "the surface", "here": "bare Cu(111)"}, {"series": "on bare Cu(111): M(C₅H₅)₂ dissociates at its bond to Cp", "what_changes": "the central atom M", "here": "Ru"}], "method": {"slab": "The slab was cut from the bulk crystal, with 4 atomic layers. The lowest 2 are held at the bulk's places. The cell has r²SCAN+rVV10's own lattice constants. For this record DFT relaxed all but the 32 held atoms of the slab's 64 (Cu₆₄), in a periodic cell of 10.07 by 10.07 Å at 120° (0.88 nm²) that is 25 Å high.", "dft": "Plane-wave PAW DFT in our DFT code, with a cutoff of 510 eV (around which the plane waves fade out), a 4×4 mesh of k-points shifted from Γ by 0.5 and 0.5 of a step, Gaussian smearing of 0.2 eV and a dipole correction. Each gas is one molecule in a box, at the same cutoff. Structures were converged on r²SCAN+rVV10's own forces, to 0.03 eV/Å unless a doubt says otherwise, by our optimiser, in which a learned potential only chooses the next point. Each energy is then a single point with a search for lower electronic states, magnetic ones included. The values in rev-vdW-DF2 and RPBE are such single points on r²SCAN+rVV10's structures, and not those methods' own minima or saddles. RPBE has no dispersion term, so can put a state that dispersion binds, as it does a large adsorbed molecule, far too high.", "search": "Paths were searched with the potential PET-MAD (PET-MAD-S 1.6, learned from r²SCAN without spin), with D3(BJ) added. From 4 choices of reacting atoms it relaxed 224 poses with the bonds half made, tried to climb from 32 of them to saddles, and drove the bonds from 52 other starts, and found 16 paths, repeats included. The choices were of these sorts: over one Cu atom; with the molecule's Ru brought to a Cu atom bonded to nine Cu, and its C to a Cu atom bonded to nine Cu. A second learned potential made 184 further searches for saddles and relaxed 200 poses of the adsorbed gas. The path that is given began as the second potential's proposal. 5 of the lowest paths were then tried in DFT. The record gives one that runs downhill from the gas if there is one, and otherwise the lowest, preferring those without side reactions. Each saddle has a negative curvature in DFT, and was followed down on both sides. A lower path, or another reaction altogether, may exist. Any barrier between the gas and the path's start wasn't searched for in DFT.", "zero_point_terms": "They are harmonic, from the vibrations of 13 atoms at and around the reacting bonds, with all the others held. Each is for r²SCAN+rVV10's own states, and needn't suit a method whose value is between others. None is given for a value whose free molecule isn't wholly among those atoms.", "warnings": "The optimiser's points go through the program's interface for dynamics, which can warn of a trajectory's energy whenever the search jumps to an unrelated structure. A real change of electronic state at a given structure shows against its single point, and is then listed as a doubt."}, "known_errors": ["This sort of step missed our check against measurements. Against 10 barriers from the gas to the dissociation of H₂, CH₄ and NH₃ on elemental metals, derived from experiments, r²SCAN+rVV10 was off by 0.34 eV on average (55% of their mean size), and too low in 9. Of 24 differences over 0.3 eV between those cases, r²SCAN+rVV10 had the right sign in 24, and was off by 0.26 eV (35%) on average. Most of the references are for a rigid face, where ours relaxes. That of H₂ on Ru is on the way in from the gas, where ours is a later saddle. No precursor was checked.", "In 97 random steps of this kind, searched with one potential, a second search with twice the tries found a path more than 0.1 eV lower, or one with no barrier, in 16, where barriers averaged 0.9 eV. Three slower ones hadn't ended, and neither search can find a mechanism that wasn't among its routes.", "On our structures, mostly of non-metals, VASP's single points repeated 133 of r²SCAN+rVV10's barriers to 0.008 eV on average (1% of their mean size), and 159 reaction energies to 0.012 eV (1%). A finer k-mesh moved such values by under 0.01 eV on average (under 1%), and by 0.17 eV at most.", "Energies are electronic ones, extrapolated to no smearing, with no zero-point, thermal or entropy terms and no spin–orbit coupling. They hold for this slab and coverage, and the slab's size wasn't varied for this case."], "doubts": ["Some of these results are doubtful; see the notes after them."], "reacting_bonds": {"site_and_mechanism": "with the molecule's Ru brought to a Cu atom bonded to nine Cu, and its C to a Cu atom bonded to nine Cu", "bonds_to_break": ["Ru65–C66", "Ru65–C67", "Ru65–C68", "Ru65–C69", "Ru65–C70"], "pairs_that_the_search_drew_together": ["Ru65–Cu60", "C66–Cu59"]}, "outcome": "Two saddles were found on the path.", "values": [{"quantity": "barrier, for a later part of the step", "definition": "The energy of saddle 1 less that of the adsorbed complex. It's the path's largest rise from a minimum to a later saddle. The path itself starts 1.16 eV above the latter, and no barrier between those two was calculated.", "eV": {"r²SCAN+rVV10": 1.24, "rev-vdW-DF2": 1.4, "RPBE": 2.23}, "agreement": "The slab's 2 methods with dispersion span 0.16 eV, or 13% of r²SCAN+rVV10's value.", "zero_point_term_to_add_eV": {"r²SCAN+rVV10": -0.09}}, {"quantity": "saddle's energy from the gas, for a later part of the step", "definition": "The energy of saddle 1 less that of the reactants apart. It's negative where the saddle lies below the gas's level.", "eV": {"r²SCAN+rVV10": 0.43, "rev-vdW-DF2": 0.84, "RPBE": 2.68}, "agreement": "The slab's 2 methods with dispersion agree on the sign, and span 0.41 eV, or 95% of r²SCAN+rVV10's value. RPBE, without dispersion, has the same sign as r²SCAN+rVV10."}, {"quantity": "reverse barrier, for a part of the step", "definition": "The energy of saddle 1 less that of intermediate 2. It's the largest such rise on the way back from the path's end.", "eV": {"r²SCAN+rVV10": 1.09, "rev-vdW-DF2": 0.96, "RPBE": 0.84}, "agreement": "The slab's 2 methods with dispersion span 0.13 eV, or 12% of r²SCAN+rVV10's value.", "zero_point_term_to_add_eV": {"r²SCAN+rVV10": -0.02}}, {"quantity": "largest rise", "definition": "Each method's own largest rise from one state to a later one, between the reactants and the products, among the states that it calculated. In r²SCAN+rVV10 it's from the adsorbed complex to saddle 1.", "eV": {"r²SCAN+rVV10": 1.24, "rev-vdW-DF2": 1.4, "RPBE": 2.68}, "agreement": "The slab's 2 methods with dispersion span 0.16 eV, or 13% of r²SCAN+rVV10's value.", "zero_point_term_to_add_eV": {"r²SCAN+rVV10": -0.09}}, {"quantity": "adsorption energy", "definition": "The energy of the adsorbed complex less that of the reactants apart. It's negative where the gas binds, before it reacts. Only places near the reacting sites were searched.", "eV": {"r²SCAN+rVV10": -0.81, "rev-vdW-DF2": -0.57, "RPBE": 0.45}, "agreement": "The slab's 2 methods with dispersion agree on the sign, and span 0.24 eV, or 30% of r²SCAN+rVV10's value. RPBE, without dispersion, has the opposite sign to r²SCAN+rVV10."}, {"quantity": "reaction energy", "definition": "The energy of the path's end less that of the reactants apart. It's negative where the step releases energy. The product is the minimum in which this path ends, and may not be the lowest.", "eV": {"r²SCAN+rVV10": -0.06, "rev-vdW-DF2": 0.43, "RPBE": 2.41}, "agreement": "The slab's 2 methods with dispersion disagree on the sign, and span 0.49 eV. RPBE, without dispersion, has the opposite sign to r²SCAN+rVV10."}, {"quantity": "reaction energy to the lowest product found", "definition": "The same equation's energy, to the lowest product of a separate search over sites and conformers, which a learned potential proposed and DFT relaxed. No path to that product was calculated. This case's series take this value. Its route or site, before it relaxed: over one Cu atom. In it Ru65 is bonded to C78, C77, C76, C79, C80, Cu58, Cu54 and Cu53; C66 is bonded to H71, C70, C67 and Cu61; C67 is bonded to H72, C68, C66 and Cu64; C68 is bonded to H73, C67, C69 and Cu64; C69 is bonded to H74, C70, C68 and Cu60; C70 is bonded to H75, C66 and C69.", "eV": {"r²SCAN+rVV10": -0.65, "rev-vdW-DF2": -0.13, "RPBE": 1.83}, "agreement": "The slab's 2 methods with dispersion agree on the sign, and span 0.52 eV, or 80% of r²SCAN+rVV10's value. RPBE, without dispersion, has the opposite sign to r²SCAN+rVV10."}], "notes": ["Where two minima follow each other on the path, the saddle between them wasn't located. They can differ in conformation or in bonding.", "No rate is given, since the barrier or the vibrations that were calculated don't support one."], "states": {"about": "All of these are r²SCAN+rVV10's, unless a key names another method. An atom's number is its place in the cell, and a bonded neighbour is any atom within about 1.3 times the sum of the covalent radii, which at a saddle can be a mere contact. Energies count from the surface before the step, with any arriving gas far away. An imaginary wavenumber is from DFT's curvature along a direction that the optimiser's model gave, so its size is a lower limit. Stiff vibrations are the harmonic ones above 1300 cm⁻¹, of the atoms around the reacting bonds alone. Where a molecule has no bound empty level, its LUMO is a state of its box. A d band's centre is taken from 10 eV below the Fermi level to 5 eV above. The dipole is the whole cell's, and is positive where its positive end is on top.", "in_order": [{"state": "the surface before the step", "is": "a minimum", "bonded_neighbours_Å": {"Cu59": "9 Cu at 2.50 to 2.52", "Cu60": "9 Cu at 2.50 to 2.52"}, "bader_charges_e": {"Cu59": -0.03, "Cu60": -0.03}, "work_function_eV": 4.93, "d_band_centres_from_the_fermi_level_eV": {"Cu59": -2.64, "Cu60": -2.64}, "dipole_e_Å": 0.0}, {"state": "the arriving gas", "is": "a molecule of RuC₁₀H₁₀", "lengths_Å": {"Ru65–C66": 2.18, "Ru65–C67": 2.18, "Ru65–C68": 2.18, "Ru65–C69": 2.18, "Ru65–C70": 2.18}, "bonded_neighbours_Å": {"Ru65": "10 C at 2.18 to 2.18", "C66": "H71 1.08, C67 1.43, C70 1.43, Ru65 2.18", "C67": "H72 1.08, C68 1.43, C66 1.43, Ru65 2.18", "C68": "H73 1.08, C67 1.43, C69 1.43, Ru65 2.18", "C69": "H74 1.08, C70 1.43, C68 1.43, Ru65 2.18", "C70": "H75 1.08, C69 1.43, C66 1.43, Ru65 2.18"}, "bader_charges_e": {"Ru65": 0.66, "C66": -0.11, "C67": -0.11, "C68": -0.11, "C69": -0.11, "C70": -0.11}, "homo_lumo_gap_eV": {"r²SCAN+rVV10": 4.28}}, {"state": "the adsorbed complex", "is": "a minimum off the path, the lowest that was found with the gas whole, which may lie at another site", "energy_eV": -0.81, "lengths_Å": {"Ru65–C66": 2.18, "Ru65–C67": 2.18, "Ru65–C68": 2.18, "Ru65–C69": 2.18, "Ru65–C70": 2.18, "C66–Cu59": 2.83, "C69–Cu55": 2.9}, "bonded_neighbours_Å": {"Cu55": "9 Cu at 2.50 to 2.55", "Cu59": "9 Cu at 2.50 to 2.55", "Ru65": "10 C at 2.18 to 2.18", "C66": "H71 1.08, C67 1.43, C70 1.43, Ru65 2.18", "C67": "H72 1.08, C68 1.43, C66 1.43, Ru65 2.18", "C68": "H73 1.08, C67 1.43, C69 1.43, Ru65 2.18", "C69": "H74 1.08, C70 1.43, C68 1.43, Ru65 2.18", "C70": "H75 1.08, C69 1.43, C66 1.43, Ru65 2.18"}, "bader_charges_e": {"Cu55": 0.02, "Cu59": 0.03, "Ru65": 0.67, "C66": -0.14, "C67": -0.13, "C68": -0.14, "C69": -0.14, "C70": -0.13, "sum over the atoms from the gas": 0.02}, "work_function_eV": 3.92, "dipole_e_Å": 0.5}, {"state": "the path's start", "is": "a minimum", "energy_eV": 0.35, "lengths_Å": {"Ru65–C66": 2.57, "Ru65–C67": 2.25, "Ru65–C68": 2.14, "Ru65–C69": 2.15, "Ru65–C70": 2.27, "Ru65–Cu60": 3.46, "C66–Cu59": 2.11}, "other_bonds_since_the_reactants": "Cu58–C66, Cu58–H71 and Cu59–Ru65 formed"}, {"state": "saddle 1", "is": "a saddle", "energy_eV": 0.43, "lengths_Å": {"Ru65–C66": 3.03, "Ru65–C67": 2.74, "Ru65–C68": 2.26, "Ru65–C69": 2.13, "Ru65–C70": 2.45, "Ru65–Cu60": 2.95, "C66–Cu59": 2.17}, "imaginary_wavenumber_per_cm": 76, "stiff_vibrations_per_cm": [1380, 1405, 1438, 2610, 3127, 3159, 3184, 3200], "bonded_neighbours_Å": {"Cu59": "C66 2.17, 9 Cu at 2.48 to 2.67, Ru65 2.96", "Cu60": "9 Cu at 2.48 to 2.60, Ru65 2.95", "Ru65": "8 C at 2.13 to 2.45, Cu55 2.88, Cu60 2.95, Cu59 2.96", "C66": "H71 1.13, C67 1.47, C70 1.49, Cu58 2.13, Cu59 2.17", "C67": "H72 1.09, C68 1.40, C66 1.47", "C68": "H73 1.08, C67 1.40, C69 1.44, Ru65 2.26", "C69": "H74 1.08, C70 1.41, C68 1.44, Ru65 2.13", "C70": "H75 1.08, C69 1.41, C66 1.49, Ru65 2.45"}, "bader_charges_e": {"Cu59": 0.13, "Cu60": 0.01, "Ru65": 0.55, "C66": -0.25, "C67": -0.1, "C68": -0.11, "C69": -0.11, "C70": -0.14, "sum over the atoms from the gas": -0.14}, "work_function_eV": 2.94, "dipole_e_Å": 0.97, "other_bonds_since_the_reactants": "Cu55–Ru65 and Cu58–C66 formed"}, {"state": "intermediate 1", "is": "a minimum", "energy_eV": 0.01, "lengths_Å": {"Ru65–C66": 4.05, "Ru65–C67": 3.57, "Ru65–C68": 2.42, "Ru65–C69": 2.31, "Ru65–C70": 3.42, "Ru65–Cu60": 2.72, "C66–Cu59": 2.4}, "other_bonds_since_the_reactants": "Cu54–C67, Cu55–Ru65, Cu56–Ru65 and Cu59–C70 formed"}, {"state": "intermediate 2", "is": "a minimum", "energy_eV": -0.65, "lengths_Å": {"Ru65–C66": 4.41, "Ru65–C67": 4.79, "Ru65–C68": 4.49, "Ru65–C69": 5.26, "Ru65–C70": 5.23, "Ru65–Cu60": 3.81, "C66–Cu59": 5.5}, "bonded_neighbours_Å": {"Cu59": "9 Cu at 2.44 to 2.56", "Cu60": "9 Cu at 2.45 to 2.55", "Ru65": "C80 2.16, C79 2.16, C76 2.16, C78 2.17, C77 2.17, Cu55 2.35, Cu51 2.53, Cu50 2.62", "C66": "H71 1.08, C70 1.42, C67 1.44, Cu57 2.29", "C67": "H72 1.08, C68 1.42, C66 1.44, Cu53 2.18", "C68": "H73 1.09, C67 1.42, C69 1.42", "C69": "H74 1.08, C68 1.42, C70 1.43, Cu58 2.17", "C70": "H75 1.08, C66 1.42, C69 1.43"}, "bader_charges_e": {"Cu59": -0.02, "Cu60": -0.01, "Ru65": 0.29, "C66": -0.13, "C67": -0.14, "C68": -0.12, "C69": -0.14, "C70": -0.12, "sum over the atoms from the gas": -0.3}, "work_function_eV": 3.8, "dipole_e_Å": 0.56, "other_bonds_since_the_reactants": "Cu50–Ru65, Cu51–Ru65, Cu53–C67, Cu55–Ru65, Cu57–C66 and Cu58–C69 formed"}, {"state": "saddle 2", "is": "a saddle", "energy_eV": -0.03, "lengths_Å": {"Ru65–C66": 4.72, "Ru65–C67": 4.03, "Ru65–C68": 2.79, "Ru65–C69": 2.88, "Ru65–C70": 4.13, "Ru65–Cu60": 3.23, "C66–Cu59": 2.79}, "imaginary_wavenumber_per_cm": 43, "bonded_neighbours_Å": {"Cu59": "C70 2.33, 9 Cu at 2.48 to 2.64", "Cu60": "9 Cu at 2.49 to 2.56", "Ru65": "C80 2.14, C76 2.14, C79 2.16, C77 2.16, C78 2.18, Cu55 2.47, Cu56 2.57, Cu51 2.71", "C66": "H71 1.09, C70 1.43, C67 1.43, Cu58 2.22", "C67": "H72 1.08, C68 1.42, C66 1.43, Cu54 2.26", "C68": "H73 1.08, C69 1.41, C67 1.42", "C69": "H74 1.08, C68 1.41, C70 1.41", "C70": "H75 1.08, C69 1.41, C66 1.43, Cu59 2.33"}, "bader_charges_e": {"Cu59": 0.12, "Cu60": -0.01, "Ru65": 0.4, "C66": -0.17, "C67": -0.13, "C68": -0.11, "C69": -0.09, "C70": -0.13, "sum over the atoms from the gas": -0.18}, "work_function_eV": 3.56, "dipole_e_Å": 0.68, "other_bonds_since_the_reactants": "Cu51–Ru65, Cu54–C67, Cu55–Ru65, Cu56–Ru65 and Cu58–C66 formed"}, {"state": "the path's end", "is": "a minimum", "energy_eV": -0.06, "lengths_Å": {"Ru65–C66": 4.35, "Ru65–C67": 3.76, "Ru65–C68": 2.58, "Ru65–C69": 2.59, "Ru65–C70": 3.76, "Ru65–Cu60": 3.4, "C66–Cu59": 2.53}, "bonded_neighbours_Å": {"Cu59": "C70 2.23, 9 Cu at 2.49 to 2.61", "Cu60": "9 Cu at 2.49 to 2.54", "Ru65": "C79 2.16, C77 2.16, C80 2.17, C76 2.17, C78 2.18, Cu55 2.51, Cu56 2.62, Cu51 2.70", "C66": "H71 1.10, C67 1.43, C70 1.43, Cu58 2.38", "C67": "H72 1.08, C66 1.43, C68 1.43, Cu54 2.23", "C68": "H73 1.08, C69 1.41, C67 1.43", "C69": "H74 1.08, C68 1.41, C70 1.43", "C70": "H75 1.08, C69 1.43, C66 1.43, Cu59 2.23"}, "bader_charges_e": {"Cu59": 0.13, "Cu60": 0.0, "Ru65": 0.43, "C66": -0.16, "C67": -0.13, "C68": -0.11, "C69": -0.11, "C70": -0.13, "sum over the atoms from the gas": -0.19}, "work_function_eV": 3.45, "dipole_e_Å": 0.72, "other_bonds_since_the_reactants": "Cu51–Ru65, Cu54–C67, Cu55–Ru65, Cu56–Ru65, Cu58–C66 and Cu59–C70 formed"}]}, "structures": {"about": "Positions in Å of the reacting groups and the atoms that hold them, with the vacuum along +z. The slab is periodic in its plane, so two bonded atoms may be printed a cell apart. The minima and saddles are r²SCAN+rVV10's.", "the path's start": "Cu51 2.51 1.46 12.13; Cu54 6.23 -0.75 12.08; Cu55 5.01 1.45 12.18; Cu56 3.75 3.64 12.09; Cu58 8.79 -0.70 12.15; Cu59 7.53 1.43 12.46; Cu60 6.31 3.60 12.17; Ru65 6.86 2.09 15.23; C66 8.22 0.24 14.07; C67 7.07 -0.14 14.92; C68 7.30 0.26 16.26; C69 8.46 1.10 16.27; C70 8.93 1.21 14.94; H71 8.91 -0.69 13.85; H72 6.29 -0.82 14.60; H73 6.71 -0.01 17.12; H74 8.90 1.57 17.14; H75 9.82 1.75 14.64; C76 5.89 4.11 14.91; C77 6.83 4.17 15.96; C78 6.40 3.25 16.97; C79 5.19 2.62 16.52; C80 4.88 3.14 15.23; H81 5.89 4.75 14.03; H82 7.69 4.82 16.00; H83 6.89 3.07 17.91; H84 4.62 1.88 17.05; H85 4.03 2.88 14.62", "saddle 1": "Cu51 2.51 1.45 12.12; Cu54 6.25 -0.72 12.14; Cu55 5.01 1.47 12.26; Cu56 3.76 3.64 12.07; Cu58 8.79 -0.70 12.15; Cu59 7.53 1.45 12.38; Cu60 6.31 3.61 12.24; Ru65 6.07 2.22 14.83; C66 8.00 0.05 13.97; C67 6.79 -0.42 14.67; C68 6.61 0.28 15.86; C69 7.63 1.30 15.95; C70 8.34 1.29 14.73; H71 8.83 -0.72 14.01; H72 6.24 -1.32 14.40; H73 5.91 0.01 16.64; H74 7.90 1.85 16.83; H75 9.23 1.87 14.55; C76 5.38 4.34 14.95; C77 6.11 3.94 16.11; C78 5.38 2.89 16.75; C79 4.23 2.60 15.95; C80 4.21 3.52 14.87; H81 5.62 5.17 14.30; H82 7.03 4.39 16.45; H83 5.66 2.38 17.66; H84 3.48 1.84 16.15; H85 3.40 3.61 14.16", "saddle 2": "Cu51 2.54 1.46 12.22; Cu54 6.27 -0.78 12.25; Cu55 5.04 1.44 12.07; Cu56 3.77 3.65 12.13; Cu58 8.81 -0.73 12.16; Cu59 7.59 1.51 12.26; Cu60 6.26 3.64 12.21; Ru65 4.17 2.24 14.24; C66 8.06 -0.42 14.23; C67 6.72 -0.87 14.46; C68 5.98 0.24 14.94; C69 6.82 1.38 14.94; C70 8.10 0.99 14.47; H71 8.94 -1.07 14.26; H72 6.43 -1.90 14.59; H73 4.98 0.16 15.34; H74 6.59 2.37 15.30; H75 9.00 1.58 14.56; C76 3.10 3.92 15.04; C77 4.26 3.69 15.84; C78 4.14 2.39 16.41; C79 2.92 1.80 15.95; C80 2.27 2.75 15.10; H81 2.87 4.83 14.50; H82 5.08 4.38 15.99; H83 4.87 1.91 17.04; H84 2.55 0.82 16.20; H85 1.31 2.63 14.62", "the path's end": "Cu51 2.53 1.46 12.21; Cu54 6.27 -0.76 12.24; Cu55 5.01 1.46 12.11; Cu56 3.77 3.64 12.16; Cu58 8.82 -0.74 12.12; Cu59 7.58 1.49 12.25; Cu60 6.27 3.64 12.20; Ru65 4.05 2.17 14.32; C66 7.72 -0.17 14.15; C67 6.44 -0.72 14.46; C68 5.67 0.31 15.08; C69 6.43 1.50 15.08; C70 7.69 1.23 14.46; H71 8.64 -0.76 14.09; H72 6.23 -1.78 14.57; H73 4.77 0.10 15.64; H74 6.25 2.41 15.63; H75 8.57 1.85 14.57; C76 2.85 3.84 14.99; C77 3.95 3.65 15.89; C78 3.81 2.36 16.47; C79 2.66 1.73 15.91; C80 2.05 2.66 15.01; H81 2.63 4.75 14.44; H82 4.73 4.37 16.09; H83 4.50 1.90 17.17; H84 2.29 0.74 16.14; H85 1.13 2.51 14.46"}, "notes_on_the_results": {"doubts": ["Ru65–C68 and Ru65–C69 parted between intermediate 1 and intermediate 2, where no saddle was located, so the saddles given are those of other parts of the step.", "The path's start lies 1.16 eV above the adsorbed complex. No path up to it was converged, so a higher saddle may lie there. Or a much easier way may start from that complex.", "At the path's start Ru65–C66 parted already. No saddle was located for that, and one may lie higher."]}, "run_times": ["search for the step's paths with the learned potential PET-MAD and D3(BJ) (85 atoms): 12,009 s on 16 vCPUs (AMD EPYC).", "first guesses at the step's saddles with the learned potential PET-MAD and D3(BJ) (85 atoms): 306 s on 16 vCPUs (AMD EPYC).", "searches for saddles and their ends with a learned potential, and not DFT, 3 runs (85 atoms): 43 to 476 s each on one shared H100.", "turning groups about their bonds, with no energies: 2 s on 4 vCPUs (AMD EPYC).", "relaxations with a learned potential, and not DFT, 2 runs (85 atoms): 22 to 62 s each on one shared H100.", "checks of the proposed structures with the learned potential PET-MAD and D3(BJ), 2 runs (85 atoms): 19 to 147 s each on 8 vCPUs (Intel Xeon).", "r²SCAN+rVV10 relaxation in our DFT code, with the learned potential PET-MAD choosing the steps, 9 runs (64 to 85 atoms): 72 to 691 s each on 16 vCPUs (AMD EPYC, Intel Xeon).", "r²SCAN+rVV10 single point in our DFT code, with a search for lower electronic states, 15 runs (64 to 85 atoms): 537 to 2,364 s each on 16 vCPUs (AMD EPYC, Intel Xeon).", "r²SCAN+rVV10 relaxation of a molecule in our DFT code, with the learned potential PET-MAD choosing the steps (21 atoms): 40 s on 8 vCPUs (AMD EPYC).", "r²SCAN+rVV10 single point of a molecule in our DFT code, with a search for lower electronic states (21 atoms): 50 s on 8 vCPUs (AMD EPYC).", "r²SCAN+rVV10 search for saddles and their ends in our DFT code, with the learned potential PET-MAD choosing the steps (85 atoms): 16,804 s on 16 vCPUs (Intel Xeon).", "search for the lowest product with the learned potential PET-MAD and D3(BJ) (85 atoms): 341 s on 16 vCPUs (Intel Xeon).", "rev-vdW-DF2 single point in our DFT code, with a search for lower electronic states, 3 runs (64 to 85 atoms): 382 to 477 s each on 16 vCPUs (AMD EPYC).", "RPBE single point in our DFT code, with a search for lower electronic states, 3 runs (64 to 85 atoms): 287 to 458 s each on 16 vCPUs (AMD EPYC).", "rev-vdW-DF2 single point of a molecule in our DFT code, with a search for lower electronic states (21 atoms): 38 s on 8 vCPUs (AMD EPYC).", "RPBE single point of a molecule in our DFT code, with a search for lower electronic states (21 atoms): 23 s on 8 vCPUs (AMD EPYC).", "rev-vdW-DF2 single points on 4 structures in our DFT code, with a search for lower electronic states (85 atoms): 2,520 s on 16 vCPUs (AMD EPYC).", "RPBE single points on 4 structures in our DFT code, with a search for lower electronic states (85 atoms): 1,898 s on 16 vCPUs (AMD EPYC).", "r²SCAN+rVV10 force constants by finite differences in our DFT code, 6 runs (64 to 85 atoms): 426 to 4,117 s each on 16 vCPUs (AMD EPYC).", "r²SCAN+rVV10 force constants by finite differences in our DFT code (21 atoms): 530 s on 8 vCPUs (AMD EPYC)."]}